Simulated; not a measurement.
{"material": "amorphous SiO₂/largely crystalline HfO₂ with an oxide layer of 75% Na and 25% Sn", "family": "dipole layers between amorphous silica and largely crystalline hafnia", "design": {"dopant": "Sn", "codopant": "Na", "share": 75}, "added_cations_1e14_per_cm2": {"Na": 5.44, "Sn": 1.81}, "method": "Learned potentials made this structure. NEP89 quenched the two films, and PET-MAD relaxed them, and then, with every mass set to 25 u, melted the middle of the stack at 5000 K, held it at 3200 K for 4.5 ps, cooled it to 1400 K in 9 ps and then to 100 K, and relaxed it. r²SCAN at 500 eV (PAW, Γ point, dipole correction) then relaxed it for up to 12 steps, towards 0.12 eV/Å. Atoms tagged 0 stayed where the potentials put them, and those tagged 2 moved as one body. The undoped stacks' and crystalline oxides' values were calculated beforehand in the DFT code, with the same PAW files. A threshold shift is the vacuum step of a blank, which is the same stack with a layer of HfO₂, less this stack's.", "check_against_measurements": "This method missed its check: for six elements, differences between mean shifts were 0.32 V off, where 0.25 was allowed and predicting no change gives 0.44. That supports a large change's direction, and not its size. The other quantities are unchecked. No measured shift was compared for Na. No measured shift was compared for Sn.", "limits": "There is no silicon channel, gate metal or fixed charge, and the layer was put at the interface by hand. The potentials have no explicit long-range electrostatics. PET-MAD's energies favour large dipoles more than r²SCAN's do, so it probably exaggerates differences between layers. The slab's free faces can set its gap. The melt's height is fixed by an assumed volume for each oxide, which the added thickness mostly repeats.", "note": "This is one small glass. Its step scatters from glass to glass by 0.6 to 1.2 V, depending on the layer, so only the mean of many is a prediction. A state's shares are as the DFT code divides it among the atoms, and another division would give other shares.", "zero_of_the_shifts": "The blank only adds HfO₂ to HfO₂, which should shift nothing, yet its vacuum step lies 0.26 ± 0.05 V from that of the stack with no layer, for an unknown cause. So the zero of these shifts is unsure by about that much, and those from the blank were mostly more negative than the measured ones.", "threshold_shift_of_all_cells_V": {"mean": -1.238, "standard_error": 0.077, "cells": 121, "mean_from_the_stack_with_no_layer": -0.966}, "r2SCAN": {"vacuum_step_hafnia_less_silica_eV": -0.491, "slab_gap_eV": 3.114, "highest_filled_state_shares": {"O": 0.93, "Si": 0.05, "Hf": 0.0, "Na": 0.01, "Sn": 0.01}, "lowest_empty_state_shares": {"O": 0.57, "Si": 0.01, "Hf": 0.1, "Na": 0.05, "Sn": 0.26}, "threshold_shift_V": -1.058, "largest_force_left_eV_per_angstrom": 0.097, "dopants": {"Na": {"effective_coordination_number": 3.96, "oxygen_bond_angstrom": 2.387, "share_of_its_oxygens_on_Si": 0.5, "share_of_its_oxygens_on_Hf": 0.55}, "Sn": {"effective_coordination_number": 4.93, "oxygen_bond_angstrom": 2.035, "share_of_its_oxygens_on_Si": 0.1, "share_of_its_oxygens_on_Hf": 0.8}}, "Si_O_Si_bridges": 45, "oxygens_on_one_Si": 6, "O_O_bonds": 0}, "structure_from_the_learned_potentials": {"cell_angstrom": [10.5, 10.5, 28.0], "elements": "O O Si O O O O O O O Si O O O Si Si O O Si Si O O Si Si O O Si O Si Si O Si Si Si Si Si O Si Si O Si O Si O O O O O Si O O O O O O Si O O O O O O O Si O O Si O O O O O Hf O O Hf O O O O O Hf Hf Hf O Hf O O O O Hf O O O Hf O O Hf Hf O O O O O O O Hf O O O Hf Hf Hf O O O O O O O O Hf O O O Hf Hf Hf O Hf O Hf O O Hf O O O O Hf Hf Hf O O Na O Na O O O O O Na Na Na Sn Na O Sn", "tags": "010111010010110100001001011111000111000000000101000011110111110111111000211212212211112222212211112211211212211121122121221121121222211211221221111111111111111", "positions_angstrom": [[8.918, 8.432, 8.194], [3.221, 0.235, 12.009], [9.775, 1.052, 6.96], [7.982, 10.194, 9.993], [9.806, 8.342, 10.701], [5.603, 0.676, 10.863], [4.837, 8.443, 7.792], [10.378, 7.265, 13.09], [6.283, 1.078, 8.408], [0.777, 1.049, 6.373], [6.35, 7.926, 11.936], [5.702, 6.305, 5.363], [0.716, 0.392, 10.994], [4.764, 6.655, 9.774], [7.134, 6.383, 6.236], [1.671, 10.171, 12.173], [3.78, 4.45, 5.108], [2.109, 9.531, 5.248], [1.842, 8.138, 6.089], [5.511, 2.351, 7.762], [3.205, 7.728, 17.175], [2.535, 3.349, 7.062], [4.111, 5.93, 5.759], [8.784, 3.394, 10.227], [6.579, 3.515, 7.539], [1.708, 8.592, 11.707], [0.496, 1.406, 9.749], [3.35, 5.412, 11.732], [0.446, 7.582, 11.594], [8.5, 8.641, 9.781], [4.159, 5.885, 7.383], [8.142, 3.76, 7.261], [2.794, 3.078, 8.631], [10.034, 3.862, 12.687], [1.927, 4.961, 11.051], [10.272, 6.358, 14.491], [8.94, 2.442, 6.661], [2.239, 0.499, 5.946], [9.228, 8.556, 6.603], [8.087, 7.658, 5.834], [5.133, 6.892, 8.226], [8.111, 5.044, 6.236], [3.501, 2.99, 5.798], [4.367, 2.756, 8.831], [4.866, 2.257, 6.288], [10.246, 2.694, 10.347], [2.849, 6.98, 5.44], [5.584, 4.25, 10.698], [3.508, 9.333, 8.121], [3.264, 0.193, 7.227], [6.653, 6.576, 7.778], [2.259, 8.384, 7.658], [7.291, 7.854, 10.565], [1.129, 4.042, 12.185], [1.048, 10.302, 13.613], [4.354, 10.116, 11.028], [0.204, 7.961, 6.146], [2.275, 4.271, 9.624], [7.649, 2.229, 10.435], [5.756, 6.432, 12.202], [5.018, 8.819, 11.664], [7.041, 8.482, 13.279], [8.663, 4.085, 8.772], [6.906, 0.895, 9.889], [3.596, 9.797, 9.644], [8.946, 4.362, 11.529], [4.908, 5.589, 11.036], [1.917, 1.794, 9.115], [9.549, 2.413, 13.261], [9.102, 10.183, 6.351], [2.8, 1.732, 5.015], [9.939, 0.973, 8.58], [10.38, 8.072, 22.558], [0.04, 2.51, 17.365], [1.602, 10.466, 19.37], [6.879, 2.824, 22.561], [1.684, 5.238, 19.191], [1.632, 4.117, 22.932], [3.379, 1.349, 21.171], [5.263, 7.996, 18.682], [10.378, 9.323, 20.975], [3.38, 2.822, 22.559], [3.353, 9.012, 18.838], [10.389, 9.093, 18.875], [6.927, 0.391, 17.578], [8.711, 6.666, 17.45], [8.63, 1.678, 22.985], [3.379, 6.6, 21.173], [6.881, 6.599, 21.172], [8.628, 9.367, 22.933], [8.63, 5.486, 21.46], [8.619, 7.964, 19.072], [10.38, 6.601, 21.169], [1.628, 1.676, 22.983], [6.669, 9.156, 15.222], [6.863, 5.566, 17.322], [7.922, 2.664, 16.432], [10.408, 3.932, 18.846], [3.38, 8.073, 22.56], [5.129, 1.676, 22.984], [1.733, 2.748, 19.205], [10.312, 5.299, 17.379], [10.379, 1.35, 21.172], [3.302, 2.357, 17.21], [1.616, 7.922, 19.113], [5.13, 6.926, 22.985], [1.552, 6.525, 17.497], [6.879, 9.322, 20.976], [10.379, 4.074, 20.978], [5.019, 10.466, 19.256], [6.97, 9.248, 18.817], [8.783, 1.359, 17.684], [6.881, 8.072, 22.56], [10.416, 0.022, 17.355], [8.553, 2.793, 19.042], [5.125, 4.117, 22.933], [8.626, 4.119, 22.935], [3.424, 5.207, 17.168], [6.88, 1.35, 21.173], [3.147, 10.361, 17.341], [8.632, 6.926, 22.985], [5.129, 0.236, 21.46], [8.126, 0.174, 14.726], [6.572, 3.303, 13.824], [3.379, 4.073, 20.975], [3.469, 3.873, 18.728], [6.909, 4.128, 18.829], [1.628, 0.237, 21.457], [5.105, 5.183, 19.3], [5.129, 5.487, 21.46], [5.129, 9.367, 22.933], [8.628, 0.238, 21.46], [6.879, 4.072, 20.977], [1.199, 6.426, 15.277], [1.628, 1.297, 17.828], [1.628, 9.367, 22.931], [5.403, 7.482, 15.504], [8.64, 5.298, 19.287], [3.38, 9.321, 20.976], [10.38, 2.823, 22.561], [4.994, 6.604, 17.235], [1.629, 5.487, 21.46], [1.628, 6.926, 22.985], [8.701, 10.492, 19.344], [9.38, 0.156, 12.621], [0.955, 6.244, 10.831], [3.304, 9.162, 15.323], [9.919, 4.849, 13.96], [10.455, 7.848, 17.256], [5.417, 2.778, 18.433], [8.957, 6.796, 15.326], [7.467, 8.408, 16.924], [7.041, 5.569, 14.098], [2.761, 5.194, 14.183], [5.535, 2.648, 12.059], [7.915, 2.175, 14.541], [10.255, 9.411, 15.314], [5.245, 10.49, 15.612], [4.948, 1.035, 17.4]]}, "structure_after_r2SCAN": {"cell_angstrom": [10.5, 10.5, 28.0], "elements": "O O Si O O O O O O O Si O O O Si Si O O Si Si O O Si Si O O Si O Si Si O Si Si Si Si Si O Si Si O Si O Si O O O O O Si O O O O O O Si O O O O O O O Si O O Si O O O O O Hf O O Hf O O O O O Hf Hf Hf O Hf O O O O Hf O O O Hf O O Hf Hf O O O O O O O Hf O O O Hf Hf Hf O O O O O O O O Hf O O O Hf Hf Hf O Hf O Hf O O Hf O O O O Hf Hf Hf O O Na O Na O O O O O Na Na Na Sn Na O Sn", "tags": "010111010010110100001001011111000111000000000101000011110111110111111000211212212211112222212211112211211212211121122121221121121222211211221221111111111111111", "positions_angstrom": [[8.918, 8.432, 8.194], [3.287, 0.321, 11.967], [9.775, 1.052, 6.96], [8.0, 10.234, 9.985], [9.896, 8.442, 10.559], [5.642, 0.718, 10.87], [4.837, 8.443, 7.792], [10.481, 7.312, 12.798], [6.283, 1.078, 8.408], [0.777, 1.049, 6.373], [6.421, 7.992, 11.817], [5.702, 6.305, 5.363], [0.736, 0.462, 10.967], [4.784, 6.691, 9.773], [7.134, 6.383, 6.236], [1.738, 10.24, 12.079], [3.78, 4.45, 5.108], [2.109, 9.531, 5.248], [1.842, 8.138, 6.089], [5.511, 2.351, 7.762], [3.392, 8.105, 16.739], [2.535, 3.349, 7.062], [4.111, 5.93, 5.759], [8.787, 3.45, 10.236], [6.579, 3.515, 7.539], [1.826, 8.7, 11.525], [0.487, 1.457, 9.726], [3.46, 5.443, 11.703], [0.582, 7.68, 11.363], [8.528, 8.694, 9.744], [4.159, 5.885, 7.383], [8.142, 3.76, 7.261], [2.794, 3.078, 8.631], [10.116, 4.024, 12.59], [2.036, 5.064, 10.975], [10.431, 6.533, 14.241], [8.94, 2.442, 6.661], [2.239, 0.499, 5.946], [9.228, 8.556, 6.603], [8.087, 7.658, 5.834], [5.133, 6.892, 8.226], [8.111, 5.044, 6.236], [3.501, 2.99, 5.798], [4.367, 2.756, 8.831], [4.866, 2.257, 6.288], [10.254, 2.746, 10.318], [2.849, 6.98, 5.44], [5.677, 4.291, 10.631], [3.508, 9.333, 8.121], [3.264, 0.193, 7.227], [6.653, 6.576, 7.778], [2.259, 8.384, 7.658], [7.322, 7.856, 10.437], [1.179, 4.184, 12.06], [1.158, 10.338, 13.528], [4.401, 10.154, 10.994], [0.204, 7.961, 6.146], [2.348, 4.302, 9.585], [7.682, 2.26, 10.451], [5.871, 6.495, 12.159], [5.036, 8.83, 11.599], [7.228, 8.72, 12.992], [8.663, 4.085, 8.772], [6.933, 0.942, 9.891], [3.628, 9.855, 9.618], [8.996, 4.505, 11.453], [5.015, 5.625, 11.015], [1.916, 1.809, 9.099], [9.612, 2.575, 13.119], [9.102, 10.183, 6.351], [2.8, 1.732, 5.015], [9.939, 0.973, 8.58], [10.574, 8.505, 22.047], [0.188, 2.899, 16.862], [1.789, 10.898, 18.856], [7.073, 3.258, 22.049], [1.898, 5.637, 18.709], [1.826, 4.551, 22.421], [3.573, 1.782, 20.66], [5.437, 8.415, 18.245], [10.572, 9.757, 20.463], [3.573, 3.256, 22.047], [3.526, 9.429, 18.355], [10.572, 9.507, 18.395], [7.084, 0.753, 17.049], [8.874, 7.034, 17.074], [8.824, 2.112, 22.473], [3.573, 7.033, 20.661], [7.074, 7.032, 20.661], [8.822, 9.801, 22.421], [8.824, 5.92, 20.948], [8.799, 8.388, 18.647], [10.574, 7.035, 20.657], [1.822, 2.11, 22.471], [6.751, 9.483, 14.852], [7.045, 5.922, 16.812], [7.986, 3.093, 16.068], [10.598, 4.302, 18.36], [3.574, 8.506, 22.048], [5.323, 2.11, 22.473], [1.915, 3.148, 18.669], [10.493, 5.679, 16.943], [10.573, 1.784, 20.661], [3.489, 2.755, 16.693], [1.797, 8.349, 18.656], [5.324, 7.36, 22.473], [1.733, 6.925, 17.069], [7.072, 9.756, 20.465], [10.572, 4.507, 20.467], [5.197, 10.894, 18.747], [7.14, 9.652, 18.346], [8.962, 1.75, 17.216], [7.075, 8.505, 22.048], [10.582, 0.407, 16.861], [8.757, 3.18, 18.587], [5.319, 4.551, 22.422], [8.82, 4.552, 22.423], [3.628, 5.572, 16.656], [7.074, 1.783, 20.661], [3.316, 10.757, 16.842], [8.826, 7.36, 22.473], [5.323, 0.67, 20.948], [8.206, 0.467, 14.392], [6.482, 3.519, 13.582], [3.573, 4.506, 20.463], [3.661, 4.26, 18.224], [7.105, 4.475, 18.301], [1.822, 0.67, 20.946], [5.299, 5.594, 18.77], [5.323, 5.92, 20.949], [5.323, 9.8, 22.421], [8.822, 0.671, 20.948], [7.073, 4.505, 20.465], [1.394, 6.693, 14.926], [1.797, 1.693, 17.297], [1.821, 9.801, 22.419], [5.535, 7.803, 15.077], [8.796, 5.695, 18.791], [3.574, 9.755, 20.464], [10.574, 3.256, 22.049], [5.171, 6.974, 16.842], [1.822, 5.921, 20.949], [1.822, 7.36, 22.473], [8.872, 10.918, 18.836], [9.428, 0.301, 12.456], [1.149, 6.37, 10.599], [3.333, 9.579, 14.84], [10.016, 4.992, 13.872], [10.621, 8.214, 16.832], [5.572, 3.162, 17.96], [9.124, 7.106, 14.989], [7.611, 8.741, 16.506], [7.181, 5.756, 14.11], [3.259, 5.586, 14.208], [5.241, 2.701, 11.998], [7.884, 2.431, 14.223], [10.222, 9.56, 15.024], [5.354, 10.878, 15.108], [5.11, 1.428, 16.892]]}, "run_times": ["melt and quench of 2 cells with the learned potential PET-MAD, 64 runs (159 atoms): 3,221 to 5,228 s each on 4 vCPUs (AMD EPYC, Intel Xeon).", "r²SCAN relaxation, 124 runs (159 atoms): 97 to 925 s each on 16 vCPUs (AMD EPYC, Intel Xeon).", "HSE06 single point, 4 runs (159 atoms): 355 to 766 s each on 16 vCPUs (AMD EPYC, Intel Xeon)."]}